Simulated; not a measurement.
{"series": "Ions by the loss of H from SeHX, in the gas", "what_changes": "the ligand X", "about": "These values are gathered from the members' own records, and the series may have further members that aren't given here. A pair of members is compared in the methods that have both. The methods disagree on it if two put it in opposite orders, each by more than any stated margin, and it's otherwise too close to tell if one is within that margin. Signs are counted likewise. A percentage is null where the mean size is within the margin. Agreement between methods doesn't show that they're right.", "quantities": [{"quantity": "the threshold at 0 K of dissociative attachment, with the electron on what is lost, in eV", "methods_and_checks": ["A threshold is the least energy that an electron has to bring for the parts at rest, with no barrier or resonance calculated, and a negative one means that the step gives out energy. Single points in PySCF, in a triple-zeta basis with diffuse functions (quadruple zeta for CCSD(T)), on ωB97X-D3(BJ) structures, with a shared spin–orbit shift and, unless the value is vertical, zero-point energy. A member may never have been made. Each ion has the lowest form that any start reached. Other isomers weren't searched for, and may lie lower. Thresholds of attachment aren't checked against measurements."], "members": [{"member": "e⁻ + H2Se → SeH + H⁻ (X = H)", "ωB97M-V": 2.49, "PBE0-D3(BJ)": 2.65, "r²SCAN-D4": 2.6, "B2GP-PLYP-D3(BJ)": 2.69, "CCSD(T)": 2.57}, {"member": "e⁻ + SeHMe → SeMe + H⁻ (X = Me)", "ωB97M-V": 2.36, "PBE0-D3(BJ)": 2.5, "r²SCAN-D4": 2.44, "B2GP-PLYP-D3(BJ)": 2.56, "CCSD(T)": 2.46}, {"member": "e⁻ + SeHEt → SeEt + H⁻ (X = Et)", "ωB97M-V": 2.4, "PBE0-D3(BJ)": 2.54, "r²SCAN-D4": 2.48, "B2GP-PLYP-D3(BJ)": 2.6, "CCSD(T)": 2.49}, {"member": "e⁻ + SeH(iPr) → Se(iPr) + H⁻ (X = iPr, isopropyl)", "ωB97M-V": 2.42, "PBE0-D3(BJ)": 2.55, "r²SCAN-D4": 2.49, "B2GP-PLYP-D3(BJ)": 2.62, "CCSD(T)": 2.5}, {"member": "e⁻ + SeH(tBu) → Se(tBu) + H⁻ (X = tBu, tert-butyl)", "ωB97M-V": 2.43, "PBE0-D3(BJ)": 2.56, "r²SCAN-D4": 2.51, "B2GP-PLYP-D3(BJ)": 2.63, "CCSD(T)": 2.52}, {"member": "e⁻ + SeH(CF3) → Se(CF3) + H⁻ (X = CF3, trifluoromethyl)", "ωB97M-V": 2.49, "PBE0-D3(BJ)": 2.64, "r²SCAN-D4": 2.58, "B2GP-PLYP-D3(BJ)": 2.69, "CCSD(T)": 2.58}, {"member": "e⁻ + SeH(vinyl) → Se(vinyl) + H⁻ (X = vinyl, vinyl)", "ωB97M-V": 2.29, "PBE0-D3(BJ)": 2.42, "r²SCAN-D4": 2.34, "B2GP-PLYP-D3(BJ)": 2.51, "CCSD(T)": 2.39}, {"member": "e⁻ + SeHPh → SePh + H⁻ (X = Ph)", "ωB97M-V": 2.24, "PBE0-D3(BJ)": 2.36, "r²SCAN-D4": 2.31, "B2GP-PLYP-D3(BJ)": 2.49, "CCSD(T)": 2.35}, {"member": "e⁻ + SeH(SiH3) → Se(SiH3) + H⁻ (X = SiH3, silyl)", "ωB97M-V": 2.45, "PBE0-D3(BJ)": 2.6, "r²SCAN-D4": 2.53, "B2GP-PLYP-D3(BJ)": 2.66, "CCSD(T)": 2.54}, {"member": "e⁻ + SeH(SiMe3) → Se(SiMe3) + H⁻ (X = SiMe3, trimethylsilyl)", "ωB97M-V": 2.48, "PBE0-D3(BJ)": 2.62, "r²SCAN-D4": 2.56, "B2GP-PLYP-D3(BJ)": 2.68, "CCSD(T)": 2.57}, {"member": "e⁻ + SeHF → SeF + H⁻ (X = F)", "ωB97M-V": 2.26, "PBE0-D3(BJ)": 2.4, "r²SCAN-D4": 2.35, "B2GP-PLYP-D3(BJ)": 2.45, "CCSD(T)": 2.35}, {"member": "e⁻ + SeHCl → SeCl + H⁻ (X = Cl)", "ωB97M-V": 2.21, "PBE0-D3(BJ)": 2.33, "r²SCAN-D4": 2.26, "B2GP-PLYP-D3(BJ)": 2.4, "CCSD(T)": 2.29}, {"member": "e⁻ + SeHBr → SeBr + H⁻ (X = Br)", "ωB97M-V": 2.19, "PBE0-D3(BJ)": 2.3, "r²SCAN-D4": 2.23, "B2GP-PLYP-D3(BJ)": 2.37, "CCSD(T)": 2.27}, {"member": "e⁻ + SeHI → SeI + H⁻ (X = I)", "ωB97M-V": 2.16, "PBE0-D3(BJ)": 2.26, "r²SCAN-D4": 2.17, "B2GP-PLYP-D3(BJ)": 2.33, "CCSD(T)": 2.22}, {"member": "e⁻ + SeH(NCO) → Se(NCO) + H⁻ (X = NCO, isocyanato)", "ωB97M-V": 2.18, "PBE0-D3(BJ)": 2.32, "r²SCAN-D4": 2.25, "B2GP-PLYP-D3(BJ)": 2.39, "CCSD(T)": 2.29}, {"member": "e⁻ + SeH(NH2) → Se(NH2) + H⁻ (X = NH2, amido)", "ωB97M-V": 2.01, "PBE0-D3(BJ)": 2.12, "r²SCAN-D4": 2.04, "B2GP-PLYP-D3(BJ)": 2.19, "CCSD(T)": 2.11}, {"member": "e⁻ + SeH(NHMe) → Se(NHMe) + H⁻ (X = NHMe, methylamido)", "ωB97M-V": 1.97, "PBE0-D3(BJ)": 2.07, "r²SCAN-D4": 1.98, "B2GP-PLYP-D3(BJ)": 2.14, "CCSD(T)": 2.08}, {"member": "e⁻ + SeH(NHtBu) → Se(NHtBu) + H⁻ (X = NHtBu, tert-butylamido)", "ωB97M-V": 1.95, "PBE0-D3(BJ)": 2.04, "r²SCAN-D4": 1.95, "B2GP-PLYP-D3(BJ)": 2.11, "CCSD(T)": 2.04}, {"member": "e⁻ + SeH(NMe2) → Se(NMe2) + H⁻ (X = NMe2, dimethylamido)", "ωB97M-V": 1.95, "PBE0-D3(BJ)": 2.02, "r²SCAN-D4": 1.93, "B2GP-PLYP-D3(BJ)": 2.11, "CCSD(T)": 2.05}, {"member": "e⁻ + SeH(NEtMe) → Se(NEtMe) + H⁻ (X = NEtMe, ethylmethylamido)", "ωB97M-V": 1.95, "PBE0-D3(BJ)": 2.03, "r²SCAN-D4": 1.93, "B2GP-PLYP-D3(BJ)": 2.1, "CCSD(T)": 2.04}, {"member": "e⁻ + SeH(NEt2) → Se(NEt2) + H⁻ (X = NEt2, diethylamido)", "ωB97M-V": 1.93, "PBE0-D3(BJ)": 2.01, "r²SCAN-D4": 1.91, "B2GP-PLYP-D3(BJ)": 2.07, "CCSD(T)": 2.01}, {"member": "e⁻ + SeH(NiPr2) → Se(NiPr2) + H⁻ (X = NiPr2, diisopropylamido)", "ωB97M-V": 1.83, "PBE0-D3(BJ)": 1.92, "r²SCAN-D4": 1.79, "B2GP-PLYP-D3(BJ)": 1.96, "CCSD(T)": 1.89}, {"member": "e⁻ + SeH(hmds) → Se(hmds) + H⁻ (X = hmds, bis(trimethylsilyl)amido)", "ωB97M-V": 2.04, "PBE0-D3(BJ)": 2.14, "r²SCAN-D4": 2.05, "B2GP-PLYP-D3(BJ)": 2.2}, {"member": "e⁻ + SeH(OMe) → Se(OMe) + H⁻ (X = OMe, methoxo)", "ωB97M-V": 2.16, "PBE0-D3(BJ)": 2.29, "r²SCAN-D4": 2.21, "B2GP-PLYP-D3(BJ)": 2.34, "CCSD(T)": 2.25}, {"member": "e⁻ + SeH(OEt) → Se(OEt) + H⁻ (X = OEt, ethoxo)", "ωB97M-V": 2.16, "PBE0-D3(BJ)": 2.29, "r²SCAN-D4": 2.21, "B2GP-PLYP-D3(BJ)": 2.35, "CCSD(T)": 2.26}, {"member": "e⁻ + SeH(OiPr) → Se(OiPr) + H⁻ (X = OiPr, isopropoxo)", "ωB97M-V": 2.13, "PBE0-D3(BJ)": 2.26, "r²SCAN-D4": 2.17, "B2GP-PLYP-D3(BJ)": 2.31, "CCSD(T)": 2.22}, {"member": "e⁻ + SeH(OtBu) → Se(OtBu) + H⁻ (X = OtBu, tert-butoxo)", "ωB97M-V": 2.13, "PBE0-D3(BJ)": 2.26, "r²SCAN-D4": 2.17, "B2GP-PLYP-D3(BJ)": 2.31, "CCSD(T)": 2.22}, {"member": "e⁻ + SeH(OSiMe3) → Se(OSiMe3) + H⁻ (X = OSiMe3, trimethylsiloxo)", "ωB97M-V": 2.17, "PBE0-D3(BJ)": 2.3, "r²SCAN-D4": 2.22, "B2GP-PLYP-D3(BJ)": 2.35, "CCSD(T)": 2.26}, {"member": "e⁻ + SeH(SH) → Se(SH) + H⁻ (X = SH, sulfanyl)", "ωB97M-V": 2.07, "PBE0-D3(BJ)": 2.16, "r²SCAN-D4": 2.05, "B2GP-PLYP-D3(BJ)": 2.24, "CCSD(T)": 2.14}, {"member": "e⁻ + SeH(SMe) → Se(SMe) + H⁻ (X = SMe, methanethiolato)", "ωB97M-V": 2.0, "PBE0-D3(BJ)": 2.07, "r²SCAN-D4": 1.95, "B2GP-PLYP-D3(BJ)": 2.15, "CCSD(T)": 2.06}], "agreement": {"margin": 0.05, "all methods": {"on_each_member's_sign": {"agree": 30, "disagree": 0}, "on_each_pair's_order": {"agree": 356, "disagree": 0, "too_close_to_tell": 79}}, "PBE0-D3(BJ) against ωB97M-V": {"on_each_member's_sign": {"agree": 30, "disagree": 0}, "on_each_pair's_order": {"agree": 359, "disagree": 0, "too_close_to_tell": 76}, "mean_difference": 0.118, "mean_absolute_difference_as_percent_of_the_mean_size": 5.4, "mean_absolute_difference_in_changes_between_members_as_percent_of_their_mean_size": 12.9}, "r²SCAN-D4 against ωB97M-V": {"on_each_member's_sign": {"agree": 30, "disagree": 0}, "on_each_pair's_order": {"agree": 361, "disagree": 0, "too_close_to_tell": 74}, "mean_difference": 0.0387, "mean_absolute_difference_as_percent_of_the_mean_size": 2.3, "mean_absolute_difference_in_changes_between_members_as_percent_of_their_mean_size": 22.3}, "B2GP-PLYP-D3(BJ) against ωB97M-V": {"on_each_member's_sign": {"agree": 30, "disagree": 0}, "on_each_pair's_order": {"agree": 362, "disagree": 0, "too_close_to_tell": 73}, "mean_difference": 0.183, "mean_absolute_difference_as_percent_of_the_mean_size": 8.4, "mean_absolute_difference_in_changes_between_members_as_percent_of_their_mean_size": 12.7}, "CCSD(T) against ωB97M-V": {"on_each_member's_sign": {"agree": 29, "disagree": 0}, "on_each_pair's_order": {"agree": 332, "disagree": 0, "too_close_to_tell": 74}, "mean_difference": 0.0883, "mean_absolute_difference_as_percent_of_the_mean_size": 4.0, "mean_absolute_difference_in_changes_between_members_as_percent_of_their_mean_size": 6.6}}}, {"quantity": "the threshold at 0 K of dissociative ionisation, in eV", "methods_and_checks": ["A threshold is the least energy that an electron has to bring for the parts at rest, with no barrier or resonance calculated, and a negative one means that the step gives out energy. Single points in PySCF, in a triple-zeta basis with diffuse functions (quadruple zeta for CCSD(T)), on ωB97X-D3(BJ) structures, with a shared spin–orbit shift and, unless the value is vertical, zero-point energy. A member may never have been made. Each ion has the lowest form that any start reached. Other isomers weren't searched for, and may lie lower. The check that follows covers only the members that are marked as within it. On 16 measured thresholds of dissociative ionisation (of halomethanes, three hydrides and three carbonyls), ωB97M-V is off by a mean of 0.25 eV (2.1%), which passes the limit of 3% that was set beforehand, as do its trends."], "members": [{"member": "e⁻ + H2Se → SeH⁺ + H + 2 e⁻ (X = H)", "ωB97M-V": 13.03, "PBE0-D3(BJ)": 13.01, "r²SCAN-D4": 13.09, "B2GP-PLYP-D3(BJ)": 12.92, "CCSD(T)": 13.04}, {"member": "e⁻ + SeHMe → SeMe⁺ + H + 2 e⁻ (X = Me)", "ωB97M-V": 11.97, "PBE0-D3(BJ)": 11.89, "r²SCAN-D4": 11.93, "B2GP-PLYP-D3(BJ)": 11.88, "CCSD(T)": 12.04}, {"member": "e⁻ + SeH(iPr) → Se(iPr)⁺ + H + 2 e⁻ (X = iPr, isopropyl)", "ωB97M-V": 11.71, "PBE0-D3(BJ)": 11.59, "r²SCAN-D4": 11.63, "B2GP-PLYP-D3(BJ)": 11.62, "CCSD(T)": 11.78}, {"member": "e⁻ + SeH(tBu) → Se(tBu)⁺ + H + 2 e⁻ (X = tBu, tert-butyl)", "ωB97M-V": 11.59, "PBE0-D3(BJ)": 11.46, "r²SCAN-D4": 11.5, "B2GP-PLYP-D3(BJ)": 11.49, "CCSD(T)": 11.66}, {"member": "e⁻ + SeH(CF3) → Se(CF3)⁺ + H + 2 e⁻ (X = CF3, trifluoromethyl)", "ωB97M-V": 13.22, "PBE0-D3(BJ)": 13.1, "r²SCAN-D4": 13.14, "B2GP-PLYP-D3(BJ)": 13.13, "CCSD(T)": 13.25}, {"member": "e⁻ + SeH(vinyl) → Se(vinyl)⁺ (rearranged) + H + 2 e⁻ (X = vinyl, vinyl)", "note": "Se(vinyl)⁺ has 1 new Se–C contact at a bonding distance (2.01 Å). So this value isn't comparable with an intact ion's. The triplet of Se(vinyl)⁺ lies too close to its singlet to be sure of its spin.", "ωB97M-V": 11.61, "PBE0-D3(BJ)": 11.49, "r²SCAN-D4": 11.51, "B2GP-PLYP-D3(BJ)": 11.46, "CCSD(T)": 11.56}, {"member": "e⁻ + SeHPh → SePh⁺ + H + 2 e⁻ (X = Ph)", "ωB97M-V": 11.25, "PBE0-D3(BJ)": 11.1, "r²SCAN-D4": 11.09, "B2GP-PLYP-D3(BJ)": 11.19, "CCSD(T)": 11.38}, {"member": "e⁻ + SeH(SiH3) → Se(SiH3)⁺ + H + 2 e⁻ (X = SiH3, silyl)", "ωB97M-V": 12.3, "PBE0-D3(BJ)": 12.26, "r²SCAN-D4": 12.33, "B2GP-PLYP-D3(BJ)": 12.21, "CCSD(T)": 12.36}, {"member": "e⁻ + SeH(SiMe3) → Se(SiMe3)⁺ + H + 2 e⁻ (X = SiMe3, trimethylsilyl)", "ωB97M-V": 11.66, "PBE0-D3(BJ)": 11.57, "r²SCAN-D4": 11.62, "B2GP-PLYP-D3(BJ)": 11.58, "CCSD(T)": 11.75}, {"member": "e⁻ + SeHF → SeF⁺ + H + 2 e⁻ (X = F)", "ωB97M-V": 12.82, "PBE0-D3(BJ)": 12.76, "r²SCAN-D4": 12.76, "B2GP-PLYP-D3(BJ)": 12.71, "CCSD(T)": 12.85}, {"member": "e⁻ + SeHCl → SeCl⁺ + H + 2 e⁻ (X = Cl)", "ωB97M-V": 12.3, "PBE0-D3(BJ)": 12.19, "r²SCAN-D4": 12.18, "B2GP-PLYP-D3(BJ)": 12.18, "CCSD(T)": 12.35}, {"member": "e⁻ + SeHBr → SeBr⁺ + H + 2 e⁻ (X = Br)", "ωB97M-V": 12.08, "PBE0-D3(BJ)": 11.95, "r²SCAN-D4": 11.92, "B2GP-PLYP-D3(BJ)": 11.93, "CCSD(T)": 12.11}, {"member": "e⁻ + SeHI → SeI⁺ + H + 2 e⁻ (X = I)", "ωB97M-V": 11.77, "PBE0-D3(BJ)": 11.57, "r²SCAN-D4": 11.53, "B2GP-PLYP-D3(BJ)": 11.55, "CCSD(T)": 11.71}, {"member": "e⁻ + SeH(NCO) → Se(NCO)⁺ + H + 2 e⁻ (X = NCO, isocyanato)", "ωB97M-V": 11.99, "PBE0-D3(BJ)": 11.88, "r²SCAN-D4": 11.87, "B2GP-PLYP-D3(BJ)": 11.9, "CCSD(T)": 12.1}, {"member": "e⁻ + SeH(NH2) → Se(NH2)⁺ + H + 2 e⁻ (X = NH2, amido)", "note": "In ωB97M-V, Se(NH2)⁺ is a mixture of spins (⟨S²⟩ is 0.27, against 0.00 for a pure singlet), and no energy is corrected for that.", "ωB97M-V": 11.31, "PBE0-D3(BJ)": 11.3, "r²SCAN-D4": 11.32, "B2GP-PLYP-D3(BJ)": 11.25, "CCSD(T)": 11.31}, {"member": "e⁻ + SeH(NHMe) → Se(NHMe)⁺ + H + 2 e⁻ (X = NHMe, methylamido)", "ωB97M-V": 10.83, "PBE0-D3(BJ)": 10.81, "r²SCAN-D4": 10.79, "B2GP-PLYP-D3(BJ)": 10.67, "CCSD(T)": 10.75}, {"member": "e⁻ + SeH(NHtBu) → Se(NHtBu)⁺ + H + 2 e⁻ (X = NHtBu, tert-butylamido)", "ωB97M-V": 10.49, "PBE0-D3(BJ)": 10.41, "r²SCAN-D4": 10.38, "B2GP-PLYP-D3(BJ)": 10.28, "CCSD(T)": 10.4}, {"member": "e⁻ + SeH(NMe2) → Se(NMe2)⁺ + H + 2 e⁻ (X = NMe2, dimethylamido)", "ωB97M-V": 10.47, "PBE0-D3(BJ)": 10.41, "r²SCAN-D4": 10.39, "B2GP-PLYP-D3(BJ)": 10.26, "CCSD(T)": 10.36}, {"member": "e⁻ + SeH(NEtMe) → Se(NEtMe)⁺ + H + 2 e⁻ (X = NEtMe, ethylmethylamido)", "ωB97M-V": 10.34, "PBE0-D3(BJ)": 10.26, "r²SCAN-D4": 10.22, "B2GP-PLYP-D3(BJ)": 10.13, "CCSD(T)": 10.23}, {"member": "e⁻ + SeH(NEt2) → Se(NEt2)⁺ + H + 2 e⁻ (X = NEt2, diethylamido)", "ωB97M-V": 10.22, "PBE0-D3(BJ)": 10.12, "r²SCAN-D4": 10.07, "B2GP-PLYP-D3(BJ)": 10.01, "CCSD(T)": 10.12}, {"member": "e⁻ + SeH(NiPr2) → Se(NiPr2)⁺ + H + 2 e⁻ (X = NiPr2, diisopropylamido)", "ωB97M-V": 9.95, "PBE0-D3(BJ)": 9.86, "r²SCAN-D4": 9.78, "B2GP-PLYP-D3(BJ)": 9.68, "CCSD(T)": 9.81}, {"member": "e⁻ + SeH(hmds) → Se(hmds)⁺ + H + 2 e⁻ (X = hmds, bis(trimethylsilyl)amido)", "note": "The singlet of Se(hmds)⁺ lies too close to its triplet to be sure of its spin.", "ωB97M-V": 10.22, "PBE0-D3(BJ)": 10.02, "r²SCAN-D4": 9.98, "B2GP-PLYP-D3(BJ)": 10.09}, {"member": "e⁻ + SeH(OMe) → Se(OMe)⁺ + H + 2 e⁻ (X = OMe, methoxo)", "ωB97M-V": 11.66, "PBE0-D3(BJ)": 11.56, "r²SCAN-D4": 11.54, "B2GP-PLYP-D3(BJ)": 11.5, "CCSD(T)": 11.71}, {"member": "e⁻ + SeH(OEt) → Se(OEt)⁺ + H + 2 e⁻ (X = OEt, ethoxo)", "ωB97M-V": 11.48, "PBE0-D3(BJ)": 11.36, "r²SCAN-D4": 11.33, "B2GP-PLYP-D3(BJ)": 11.33, "CCSD(T)": 11.55}, {"member": "e⁻ + SeH(OiPr) → Se(OiPr)⁺ + H + 2 e⁻ (X = OiPr, isopropoxo)", "ωB97M-V": 11.29, "PBE0-D3(BJ)": 11.17, "r²SCAN-D4": 11.11, "B2GP-PLYP-D3(BJ)": 11.12, "CCSD(T)": 11.36}, {"member": "e⁻ + SeH(OtBu) → Se(OtBu)⁺ + H + 2 e⁻ (X = OtBu, tert-butoxo)", "ωB97M-V": 11.11, "PBE0-D3(BJ)": 10.99, "r²SCAN-D4": 10.92, "B2GP-PLYP-D3(BJ)": 10.94, "CCSD(T)": 11.19}, {"member": "e⁻ + SeH(OSiMe3) → Se(OSiMe3)⁺ + H + 2 e⁻ (X = OSiMe3, trimethylsiloxo)", "ωB97M-V": 10.99, "PBE0-D3(BJ)": 10.84, "r²SCAN-D4": 10.82, "B2GP-PLYP-D3(BJ)": 10.85, "CCSD(T)": 11.08}, {"member": "e⁻ + SeH(SH) → Se(SH)⁺ + H + 2 e⁻ (X = SH, sulfanyl)", "note": "The methods disagree on the spin of Se(SH)⁺: the singlet is lower in ωB97M-V, by up to 0.02 eV. The relaxed Se(SH)⁺ is taken as the triplet in every method.", "ωB97M-V": 11.92, "PBE0-D3(BJ)": 11.8, "r²SCAN-D4": 11.78, "B2GP-PLYP-D3(BJ)": 11.78, "CCSD(T)": 11.96}, {"member": "e⁻ + SeH(SMe) → Se(SMe)⁺ + H + 2 e⁻ (X = SMe, methanethiolato)", "note": "In the reference determinant of CCSD(T), Se(SMe)⁺ is a mixture of spins (⟨S²⟩ is 0.41, against 0.00 for a pure singlet), which makes CCSD(T) less sure.", "ωB97M-V": 11.26, "PBE0-D3(BJ)": 11.18, "r²SCAN-D4": 11.14, "B2GP-PLYP-D3(BJ)": 11.11, "CCSD(T)": 11.22}], "agreement": {"margin": 0.05, "all methods": {"on_each_member's_sign": {"agree": 29, "disagree": 0}, "on_each_pair's_order": {"agree": 375, "disagree": 7, "too_close_to_tell": 24}}, "PBE0-D3(BJ) against ωB97M-V": {"on_each_member's_sign": {"agree": 29, "disagree": 0}, "on_each_pair's_order": {"agree": 386, "disagree": 0, "too_close_to_tell": 20}, "mean_difference": -0.101, "mean_absolute_difference_as_percent_of_the_mean_size": 0.9, "mean_absolute_difference_in_changes_between_members_as_percent_of_their_mean_size": 5.3}, "r²SCAN-D4 against ωB97M-V": {"on_each_member's_sign": {"agree": 29, "disagree": 0}, "on_each_pair's_order": {"agree": 379, "disagree": 2, "too_close_to_tell": 25}, "mean_difference": -0.109, "mean_absolute_difference_as_percent_of_the_mean_size": 1.0, "mean_absolute_difference_in_changes_between_members_as_percent_of_their_mean_size": 8.5}, "B2GP-PLYP-D3(BJ) against ωB97M-V": {"on_each_member's_sign": {"agree": 29, "disagree": 0}, "on_each_pair's_order": {"agree": 383, "disagree": 1, "too_close_to_tell": 22}, "mean_difference": -0.141, "mean_absolute_difference_as_percent_of_the_mean_size": 1.2, "mean_absolute_difference_in_changes_between_members_as_percent_of_their_mean_size": 6.3}, "CCSD(T) against ωB97M-V": {"on_each_member's_sign": {"agree": 28, "disagree": 0}, "on_each_pair's_order": {"agree": 354, "disagree": 2, "too_close_to_tell": 22}, "mean_difference": 0.0132, "mean_absolute_difference_as_percent_of_the_mean_size": 0.6, "mean_absolute_difference_in_changes_between_members_as_percent_of_their_mean_size": 9.4}}}, {"quantity": "the threshold at 0 K of dissociative attachment, with the electron on what remains, in eV", "methods_and_checks": ["A threshold is the least energy that an electron has to bring for the parts at rest, with no barrier or resonance calculated, and a negative one means that the step gives out energy. Single points in PySCF, in a triple-zeta basis with diffuse functions (quadruple zeta for CCSD(T)), on ωB97X-D3(BJ) structures, with a shared spin–orbit shift and, unless the value is vertical, zero-point energy. A member may never have been made. Each ion has the lowest form that any start reached. Other isomers weren't searched for, and may lie lower. Thresholds of attachment aren't checked against measurements."], "members": [{"member": "e⁻ + H2Se → SeH⁻ + H (X = H)", "ωB97M-V": 1.18, "PBE0-D3(BJ)": 1.14, "r²SCAN-D4": 1.16, "B2GP-PLYP-D3(BJ)": 1.14, "CCSD(T)": 1.17}, {"member": "e⁻ + SeHMe → SeMe⁻ + H (X = Me)", "ωB97M-V": 1.47, "PBE0-D3(BJ)": 1.45, "r²SCAN-D4": 1.46, "B2GP-PLYP-D3(BJ)": 1.42, "CCSD(T)": 1.45}, {"member": "e⁻ + SeH(iPr) → Se(iPr)⁻ + H (X = iPr, isopropyl)", "ωB97M-V": 1.37, "PBE0-D3(BJ)": 1.35, "r²SCAN-D4": 1.35, "B2GP-PLYP-D3(BJ)": 1.32, "CCSD(T)": 1.33}, {"member": "e⁻ + SeH(tBu) → Se(tBu)⁻ + H (X = tBu, tert-butyl)", "ωB97M-V": 1.34, "PBE0-D3(BJ)": 1.33, "r²SCAN-D4": 1.32, "B2GP-PLYP-D3(BJ)": 1.29, "CCSD(T)": 1.3}, {"member": "e⁻ + SeH(CF3) → Se(CF3)⁻ + H (X = CF3, trifluoromethyl)", "ωB97M-V": 0.35, "PBE0-D3(BJ)": 0.37, "r²SCAN-D4": 0.37, "B2GP-PLYP-D3(BJ)": 0.3, "CCSD(T)": 0.34}, {"member": "e⁻ + SeH(vinyl) → Se(vinyl)⁻ + H (X = vinyl, vinyl)", "ωB97M-V": 1.05, "PBE0-D3(BJ)": 1.0, "r²SCAN-D4": 1.0, "B2GP-PLYP-D3(BJ)": 0.98, "CCSD(T)": 1.03}, {"member": "e⁻ + SeHPh → SePh⁻ + H (X = Ph)", "ωB97M-V": 0.83, "PBE0-D3(BJ)": 0.78, "r²SCAN-D4": 0.78, "B2GP-PLYP-D3(BJ)": 0.76, "CCSD(T)": 0.81}, {"member": "e⁻ + SeH(SiH3) → Se(SiH3)⁻ + H (X = SiH3, silyl)", "ωB97M-V": 0.62, "PBE0-D3(BJ)": 0.57, "r²SCAN-D4": 0.56, "B2GP-PLYP-D3(BJ)": 0.58, "CCSD(T)": 0.6}, {"member": "e⁻ + SeH(SiMe3) → Se(SiMe3)⁻ + H (X = SiMe3, trimethylsilyl)", "ωB97M-V": 0.85, "PBE0-D3(BJ)": 0.83, "r²SCAN-D4": 0.82, "B2GP-PLYP-D3(BJ)": 0.79, "CCSD(T)": 0.78}, {"member": "e⁻ + SeHF → SeF⁻ + H (X = F)", "ωB97M-V": 0.82, "PBE0-D3(BJ)": 0.82, "r²SCAN-D4": 0.85, "B2GP-PLYP-D3(BJ)": 0.78, "CCSD(T)": 0.83}, {"member": "e⁻ + SeHCl → SeCl⁻ + H (X = Cl)", "ωB97M-V": 0.58, "PBE0-D3(BJ)": 0.58, "r²SCAN-D4": 0.6, "B2GP-PLYP-D3(BJ)": 0.53, "CCSD(T)": 0.58}, {"member": "e⁻ + SeHBr → SeBr⁻ + H (X = Br)", "ωB97M-V": 0.54, "PBE0-D3(BJ)": 0.54, "r²SCAN-D4": 0.56, "B2GP-PLYP-D3(BJ)": 0.49, "CCSD(T)": 0.53}, {"member": "e⁻ + SeHI → SeI⁻ + H (X = I)", "ωB97M-V": 0.49, "PBE0-D3(BJ)": 0.47, "r²SCAN-D4": 0.5, "B2GP-PLYP-D3(BJ)": 0.45, "CCSD(T)": 0.47}, {"member": "e⁻ + SeH(NCO) → Se(NCO)⁻ + H (X = NCO, isocyanato)", "ωB97M-V": 0.4, "PBE0-D3(BJ)": 0.39, "r²SCAN-D4": 0.47, "B2GP-PLYP-D3(BJ)": 0.34, "CCSD(T)": 0.38}, {"member": "e⁻ + SeH(NH2) → Se(NH2)⁻ + H (X = NH2, amido)", "ωB97M-V": 1.46, "PBE0-D3(BJ)": 1.45, "r²SCAN-D4": 1.44, "B2GP-PLYP-D3(BJ)": 1.4, "CCSD(T)": 1.43}, {"member": "e⁻ + SeH(NHMe) → Se(NHMe)⁻ + H (X = NHMe, methylamido)", "ωB97M-V": 1.4, "PBE0-D3(BJ)": 1.39, "r²SCAN-D4": 1.38, "B2GP-PLYP-D3(BJ)": 1.35, "CCSD(T)": 1.37}, {"member": "e⁻ + SeH(NHtBu) → Se(NHtBu)⁻ + H (X = NHtBu, tert-butylamido)", "ωB97M-V": 1.35, "PBE0-D3(BJ)": 1.35, "r²SCAN-D4": 1.33, "B2GP-PLYP-D3(BJ)": 1.3, "CCSD(T)": 1.3}, {"member": "e⁻ + SeH(NMe2) → Se(NMe2)⁻ + H (X = NMe2, dimethylamido)", "ωB97M-V": 1.31, "PBE0-D3(BJ)": 1.3, "r²SCAN-D4": 1.29, "B2GP-PLYP-D3(BJ)": 1.26, "CCSD(T)": 1.28}, {"member": "e⁻ + SeH(NEtMe) → Se(NEtMe)⁻ + H (X = NEtMe, ethylmethylamido)", "ωB97M-V": 1.27, "PBE0-D3(BJ)": 1.26, "r²SCAN-D4": 1.24, "B2GP-PLYP-D3(BJ)": 1.21, "CCSD(T)": 1.22}, {"member": "e⁻ + SeH(NEt2) → Se(NEt2)⁻ + H (X = NEt2, diethylamido)", "ωB97M-V": 1.22, "PBE0-D3(BJ)": 1.21, "r²SCAN-D4": 1.2, "B2GP-PLYP-D3(BJ)": 1.17, "CCSD(T)": 1.17}, {"member": "e⁻ + SeH(NiPr2) → Se(NiPr2)⁻ + H (X = NiPr2, diisopropylamido)", "ωB97M-V": 1.29, "PBE0-D3(BJ)": 1.29, "r²SCAN-D4": 1.28, "B2GP-PLYP-D3(BJ)": 1.25, "CCSD(T)": 1.25}, {"member": "e⁻ + SeH(hmds) → Se(hmds)⁻ + H (X = hmds, bis(trimethylsilyl)amido)", "ωB97M-V": 0.85, "PBE0-D3(BJ)": 0.89, "r²SCAN-D4": 0.87, "B2GP-PLYP-D3(BJ)": 0.81}, {"member": "e⁻ + SeH(OMe) → Se(OMe)⁻ + H (X = OMe, methoxo)", "ωB97M-V": 1.12, "PBE0-D3(BJ)": 1.11, "r²SCAN-D4": 1.12, "B2GP-PLYP-D3(BJ)": 1.08, "CCSD(T)": 1.12}, {"member": "e⁻ + SeH(OEt) → Se(OEt)⁻ + H (X = OEt, ethoxo)", "ωB97M-V": 1.11, "PBE0-D3(BJ)": 1.11, "r²SCAN-D4": 1.13, "B2GP-PLYP-D3(BJ)": 1.08, "CCSD(T)": 1.11}, {"member": "e⁻ + SeH(OiPr) → Se(OiPr)⁻ + H (X = OiPr, isopropoxo)", "ωB97M-V": 1.09, "PBE0-D3(BJ)": 1.1, "r²SCAN-D4": 1.11, "B2GP-PLYP-D3(BJ)": 1.06, "CCSD(T)": 1.09}, {"member": "e⁻ + SeH(OtBu) → Se(OtBu)⁻ + H (X = OtBu, tert-butoxo)", "ωB97M-V": 1.12, "PBE0-D3(BJ)": 1.13, "r²SCAN-D4": 1.15, "B2GP-PLYP-D3(BJ)": 1.1, "CCSD(T)": 1.11}, {"member": "e⁻ + SeH(OSiMe3) → Se(OSiMe3)⁻ + H (X = OSiMe3, trimethylsiloxo)", "ωB97M-V": 0.92, "PBE0-D3(BJ)": 0.95, "r²SCAN-D4": 0.95, "B2GP-PLYP-D3(BJ)": 0.89, "CCSD(T)": 0.89}, {"member": "e⁻ + SeH(SH) → Se(SH)⁻ + H (X = SH, sulfanyl)", "ωB97M-V": 0.91, "PBE0-D3(BJ)": 0.88, "r²SCAN-D4": 0.9, "B2GP-PLYP-D3(BJ)": 0.85, "CCSD(T)": 0.88}, {"member": "e⁻ + SeH(SMe) → Se(SMe)⁻ + H (X = SMe, methanethiolato)", "ωB97M-V": 0.95, "PBE0-D3(BJ)": 0.93, "r²SCAN-D4": 0.94, "B2GP-PLYP-D3(BJ)": 0.89, "CCSD(T)": 0.91}], "agreement": {"margin": 0.05, "all methods": {"on_each_member's_sign": {"agree": 29, "disagree": 0}, "on_each_pair's_order": {"agree": 355, "disagree": 0, "too_close_to_tell": 51}}, "PBE0-D3(BJ) against ωB97M-V": {"on_each_member's_sign": {"agree": 29, "disagree": 0}, "on_each_pair's_order": {"agree": 362, "disagree": 0, "too_close_to_tell": 44}, "mean_difference": -0.01, "mean_absolute_difference_as_percent_of_the_mean_size": 1.7, "mean_absolute_difference_in_changes_between_members_as_percent_of_their_mean_size": 6.2}, "r²SCAN-D4 against ωB97M-V": {"on_each_member's_sign": {"agree": 29, "disagree": 0}, "on_each_pair's_order": {"agree": 361, "disagree": 0, "too_close_to_tell": 45}, "mean_difference": -0.00448, "mean_absolute_difference_as_percent_of_the_mean_size": 2.4, "mean_absolute_difference_in_changes_between_members_as_percent_of_their_mean_size": 8.5}, "B2GP-PLYP-D3(BJ) against ωB97M-V": {"on_each_member's_sign": {"agree": 29, "disagree": 0}, "on_each_pair's_order": {"agree": 368, "disagree": 0, "too_close_to_tell": 38}, "mean_difference": -0.0479, "mean_absolute_difference_as_percent_of_the_mean_size": 4.8, "mean_absolute_difference_in_changes_between_members_as_percent_of_their_mean_size": 3.5}, "CCSD(T) against ωB97M-V": {"on_each_member's_sign": {"agree": 28, "disagree": 0}, "on_each_pair's_order": {"agree": 341, "disagree": 0, "too_close_to_tell": 37}, "mean_difference": -0.0243, "mean_absolute_difference_as_percent_of_the_mean_size": 2.5, "mean_absolute_difference_in_changes_between_members_as_percent_of_their_mean_size": 5.6}}}]}